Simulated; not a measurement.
{"formula": "C4H5EuN2O7S", "space_group": "P2_1/c", "property": "orbital make-up of the electronic states", "method": {"name": "r²SCAN+rVV10, with Löwdin's projections of the states", "program": "our DFT code", "known_error": "In our tests on 61 crystals, our DFT code and VASP agreed within 0.05 eV on a centre and 1 point on a share nine times in ten, but another choice of orbitals often changes a share by 10 to 60% of itself, and typically moves a centre by 0.1 eV, or by 0.3 for an early metal's d and 0.7 for a metal's p."}, "notes": ["Our DFT code projects the states on free atoms' orbitals, made orthogonal by Löwdin's method, and our own script averages over energy, so counts and shares are approximate.", "A shell's centre is the mean energy of the middle 80% of its filled states, over all its element's atoms, and its marks are the means around their 10% and 90% points. Its count includes its share of the bonds, so a formally empty shell has one too.", "Energies are from the Fermi level, and states are counted down to −12 eV. A shell may have gaps between its marks, so its centre is a mean and needn't be a level. Weight in a distant band can pull a mark far out, and the centre too.", "Densities of states are of both spins, and are converged to about 5%, except beside narrow peaks and in dips. Those at the Fermi level are averaged over about 0.1 eV, so beside a steep edge they take in its tail.", "The rest of the states lies in shells that aren't named, such as most elements' outer s, or in no orbital, as between the atoms. Most metals' empty p shells aren't projected on, so their neighbours' counts and shares take in part of that weight.", "The d shell of Eu is wide enough to take in part of the neighbours' states, so its weight in the filled states and at the Fermi level can be too high.", "These states are calculated without spin–orbit coupling, which would split Eu 4f.", "The remaining notes are on the crystal's structure and ground state.", "r²SCAN can make the volume of a compound of divalent Eu 5% too small. It also binds trivalent Eu too weakly, by about 0.6 eV for each Eu atom beyond its usual error, in our test against measurement."], "caution": "Some of these results are doubtful; see the notes after them.", "values": {"filled_shells": {"Eu 5d": {"electrons_per_atom": 1.2, "centre_eV": -4.35, "lower_mark_eV": -8.3, "upper_mark_eV": -1.7}, "Eu 4f": {"electrons_per_atom": 6.2, "centre_eV": -1.38, "lower_mark_eV": -2.1, "upper_mark_eV": -0.8}, "C 2p": {"electrons_per_atom": 2.4, "centre_eV": -5.46, "lower_mark_eV": -10.3, "upper_mark_eV": -0.6}, "O 2p": {"electrons_per_atom": 4.8, "centre_eV": -3.56, "lower_mark_eV": -7.4, "upper_mark_eV": -1.2}, "N 2p": {"electrons_per_atom": 3.6, "centre_eV": -5.14, "lower_mark_eV": -10.5, "upper_mark_eV": -1.9}, "H 1s": {"electrons_per_atom": 0.5, "centre_eV": -7.3, "lower_mark_eV": -10.3, "upper_mark_eV": -4.8}, "S 3p": {"electrons_per_atom": 1.2, "centre_eV": -6.83, "lower_mark_eV": -7.5, "upper_mark_eV": -4.8}}, "states_at_the_fermi_level_per_eV_per_atom": 0.15, "mean_states_per_eV_per_atom_in_ranges_from_the_fermi_level": {"−1.5 to 0 eV": 0.43, "−0.3 to 0 eV": 0.1, "0 to 0.3 eV": 0.17, "0 to 1.5 eV": 0.034}, "shares_at_the_fermi_level_percent": {"Eu 4f": 71, "C 2p": 17, "O 2p": 8, "N 2p": 1, "the rest": 1}, "states_at_the_fermi_level_per_eV_per_atom_of_its_element": {"Eu 5d": 0.014, "Eu 4f": 2.1, "C 2p": 0.13, "O 2p": 0.034, "N 2p": 0.021, "H 1s": 0.0, "S 3p": 0.002}}, "structure": {"cell": {"a": 11.147, "b": 6.498, "c": 12.144, "beta": 107.96}, "sites": [["Eu", "4e", 0.1623, 0.1359, 0.1064], ["C", "4e", 0.2798, 0.2223, 0.8924], ["C", "4e", 0.3937, 0.2318, 0.9932], ["C", "4e", 0.4813, 0.7382, -0.0032], ["C", "4e", 0.4954, 0.2232, 0.1754], ["O", "4e", 0.0434, 0.0154, 0.2282], ["O", "4e", 0.0531, 0.6799, 0.5077], ["O", "4e", 0.1304, 0.0062, 0.6003], ["O", "4e", 0.1808, 0.1571, 0.912], ["O", "4e", 0.2005, 0.6174, 0.9419], ["O", "4e", 0.2632, 0.7029, 0.6274], ["O", "4e", 0.2869, 0.222, 0.2955], ["N", "4e", 0.3811, 0.2083, 0.1015], ["N", "4e", 0.4192, 0.7456, 0.8813], ["H", "4e", 0.0347, 0.0622, 0.8059], ["H", "4e", 0.0823, 0.5305, 0.8077], ["H", "4e", 0.325, 0.7257, 0.8455], ["H", "4e", 0.4308, 0.7166, 0.0585], ["H", "4e", 0.4799, 0.7137, 0.2321], ["S", "4e", 0.1632, 0.6748, 0.0427]], "relaxed_in": "r²SCAN+rVV10", "starting_structure": "a measured one from the Crystallography Open Database"}, "ground_state": {"method": "r²SCAN+rVV10", "program": "our DFT code", "energy_above_hull_meV_per_atom": 100, "magnetic_order": "ferromagnetic", "kind_of_order_is_decided_in_this_method": false}, "notes_on_the_results": {"notes": ["What a shell has below the lowest energy that is counted, as in the 2s bands of N, O and F, is left out, so its count can be short. That limit may run through a band here, so the marks and centres of C 2p, N 2p and H 1s may depend on it.", "Within 1.5 eV of the Fermi level the density of states, per eV and atom and averaged over about 0.1 eV, is highest (0.87) at −1.20 eV. It stays above half of that from −2.28 to −0.68 eV, which reaches beyond those 1.5 eV. Within 1.5 eV of the Fermi level it is lowest (0.000) at the upper end of that range.", "The remaining notes are on the crystal's structure and ground state.", "Its Eu has a moment of about 6 μB, which marks it as trivalent, or nearly so. The real trivalent ion has no moment in its ground state, since its orbital moment, which is left out here, cancels its spin. r²SCAN+rVV10 also puts its one empty majority-spin 4f level at or just above the Fermi level, which closes any real gap or makes it far too narrow.", "The magnetic order is undecided, since the lowest states are too close to rank with confidence.", "The ground state's Fermi level lies about 0.2 eV below a gap of about 3.7 eV, with 4 holes between them for every 80 atoms. A functional without exact exchange, or a high symmetry, can spread out a carrier that the real crystal traps. r²SCAN puts europium's filled 4f states too high, which often closes a gap, and then makes its magnetic order unreliable. In that functional the crystal's electrons nearly fill whole bands, so the real one may well be a semiconductor.", "r²SCAN+rVV10 can choose the wrong magnetic order in a metal."]}, "run_times": {"this_property": ["Our DFT code, r²SCAN+rVV10 single point with density of states (80 atoms, 72 k-points, 420-point k-mesh for the density of states, spin-polarised): 15 min on 16 vCPUs (AMD EPYC)."]}}